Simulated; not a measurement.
{"material": "I4/mmm In(101) on P2₁/c As₂S₃(010)", "family": "metals on semiconductors and insulators", "design": {"substrate": "As2S3", "film": "In", "fit": 1}, "method": "One abrupt interface between two stoichiometric slabs in vacuum, at 0 K, with the film strained to the substrate. Indices are on the axes of each space group's standard setting. Each crystal was relaxed beforehand in r²SCAN+rVV10 in VASP. The learned potential PET-MAD ranked its faces and endings, and with D3 chose the arrangement, and but for magnetic metals and some other magnets set the film's thinning and inner displacements and each slab's far face, which DFT holds as they are. r²SCAN+rVV10 in our DFT code (PAW, 480 eV, dipole correction) relaxed up to 6 Å on each side of the interface, and the same atoms of each slab alone, for up to three pairs of endings. The values are those of the pair with the highest work of separation less the cost of its two cuts, which is the potential's less what the bare slabs gain in DFT. Band edges are those of the unstrained bulk crystals in HSE06, plus any spin–orbit shift from r²SCAN in VASP, lined up by the atoms' potentials in each slab's middle, and followed to the interface along any field there.", "check_against_measurements": {"summary": "The barriers were compared with published measurements on 249 pairs, whatever face was measured and with a pair's two barriers related by its measured gap, and were 0.45 eV off for electrons and 0.53 for holes (root mean square), with the largest misses on wide gaps. Their differences between two substrates under one metal beat predicting none, though for electrons only narrowly without the gaps of over 5 eV, but those between two metals on one substrate didn't: they were 0.44 eV off against 0.38, though 70% of those measured at 0.2 eV or more had the right sign. The works were compared with those of 62 pairs, mostly from liquid drops on ceramics or glass and then raised by 28% (the median by which the solid metals' calculated surface energies exceed their liquids' measured surface tensions), and were 0.76 J/m² too high on average, most of all on nitrides, SiC and diamond, and their differences were worse than predicting none (1.04 against 0.54 J/m²). The dipole is unchecked. Where two metals' barriers were calculated to differ by 0.65 eV or more, the measured difference was typically a third of that, so a ranking of metals is the calculation's, and may not hold in real contacts. The 25 electron barriers that were calculated at 0.6 eV or less, with 1.5 eV or more for holes, were 0.5 eV too low on average. About a fifth of the library was added after this comparison: most of its magnets, ordered alloys and semimetals, every crystal of over 24 atoms, and those with Pr, Nd or a noble gas. Eleven electron barriers with those metals, seven of them Cr's, were then 0.77 eV off, or 0.43 without Cr on BN, which was 2.2 eV too low. Three more were stopped unfinished.", "properties": {"electron barrier": {"bar": "missed, with an error in a change of substrate of 0.63 eV, against a bar of 0.40 and 1.31 for predicting no change", "least_change_taken_as_resolved": "0.65 eV"}, "hole barrier": {"bar": "missed, with an error in a change of substrate of 0.80 eV, against a bar of 0.40 and 1.71 for predicting no change", "least_change_taken_as_resolved": "0.8 eV"}}, "failed": {"a barrier's change between two metals on one substrate": "an error of 0.44 eV, against a bar of 0.40 and 0.38 for predicting no change", "work of separation": "an error in a change of 1.04 J/m², against a bar of 0.45 and 0.54 for predicting no change"}}, "warnings": ["Nothing tests how far the two crystals would react in time, or whether this interface could be grown. Other faces, endings or oxygen contents can give very different values."], "caution": "Some of these results are doubtful; see the notes after them.", "substrate": {"formula": "As2S3", "space_group": "P2_1/c", "face": "(010)", "cells_in_the_ending": 1, "outer_planes_before_relaxing": "S₂, As₂S at 0.9 Å, As₂S at 2.0 Å, S₂ at 2.7 Å", "on_the_relaxed_bare_face": "each element's outermost atom lies at a depth of 0.0 Å for S and 0.7 Å for As", "hse06_gap_eV": 2.7, "r2scan_rvv10_gap_without_spin_orbit_coupling_eV": 2.06, "spin_orbit_coupling_included": true, "bare_ionisation_energy_eV": 6.29, "bare_electron_affinity_eV": 3.59}, "film": {"formula": "In", "space_group": "I4/mmm", "face": "(101)", "cells_in_the_ending": 1, "outer_planes_before_relaxing": "In, In at 2.7 Å", "note": "The lattice lengths are the unstrained crystal's, and the bare levels the strained film's.", "bare_work_function_eV": 3.98}, "fit": "16 cells of In(101) on 3 of As₂S₃(010), with [10-1] along [101], in 146.5 Å² and 200 atoms; the film is strained by −0.4% and −3.5% in the plane and +3.4% along its normal", "values": {"electron_barrier_eV": 0.81, "hole_barrier_eV": 1.9, "work_of_separation_J_per_m2": 0.38, "shortest_distance_across_A": 2.97, "interface_dipole_eV": -0.42}, "standard_errors": {}, "definitions": {"electron_barrier_eV": "The substrate's conduction edge less the Fermi level.", "hole_barrier_eV": "The Fermi level less the substrate's valence edge.", "work_of_separation_J_per_m2": "The energy to part the interface into two relaxed slabs, with the film still strained.", "shortest_distance_across_A": "The shortest distance between an atom of the substrate and one of the film.", "interface_dipole_eV": "How far joining raises the film's levels against the substrate's, from where a common vacuum level puts them."}, "search": ["the learned potential PET-MAD, with D3's dispersion, relaxed 32 placings, and has a work of separation of 0.40 J/m² for this one", "As₂S₃ ends, before relaxing and in one cell of its face, in S₂, As₂S at 0.9 Å, As₂S at 2.0 Å, S₂ at 2.7 Å"], "other_endings": [], "bonding": "shortest distance across 2.97 Å (In–S, the film's atom first); contacts within 1.17 times their covalent radii and 0.7 Å of both atoms' shortest: none", "structure": {"cell_A": [[-0.088, 11.472, 0.0], [-12.773, 0.0, 0.0], [0.0, 0.0, 44.8]], "symbols": "S S As As S S As As S S S S As As S S As As S S S S As As S S As As S S S S As As S S As As S S S S As As S S As As S S S S As As S S As As S S S S As As S S As As S S S S As As S S As As S S S S As As S S As As S S S S As As S S As As S S S S As As S S As As S S S S As As S S As As S S In In In In In In In In In In In In In In In In In In In In In In In In In In In In In In In In In In In In In In In In In In In In In In In In In In In In In In In In In In In In In In In In In In In In In In In In In In In In In In In In", "substrate_atoms": 120, "positions_from_the_learned_potential_A": [[-8.41, 9.72, 6.91], [-8.36, 4.65, 7.0], [-6.92, 11.31, 7.58], [-6.85, 3.08, 7.68], [-6.05, 7.18, 7.91], [-8.14, 1.44, 8.63], [-4.77, 8.82, 8.88], [-4.75, 5.61, 8.94], [-6.29, 10.38, 9.53], [-6.23, 4.01, 9.66], [-6.49, 7.48, 11.71], [-6.44, 1.14, 11.89], [-7.96, 5.89, 12.44], [-7.95, 2.69, 12.57], [-4.59, 10.07, 12.71], [-6.67, 4.33, 13.55], [-5.86, 8.43, 13.69], [-5.79, 0.15, 13.81], [-4.35, 6.88, 14.36], [-4.32, 1.75, 14.54], [-8.54, 9.72, 16.52], [-8.51, 4.6, 16.7], [-7.07, 11.32, 17.25], [-7.0, 3.04, 17.37], [-6.19, 7.14, 17.52], [-8.27, 1.4, 18.35], [-4.92, 8.78, 18.5], [-4.9, 5.58, 18.62], [-6.43, 10.33, 19.17], [-6.37, 3.99, 19.35], [-6.78, 7.49, 21.4], [-6.74, 1.03, 21.5], [-8.21, 5.85, 22.02], [-8.19, 2.65, 22.06], [-4.87, 10.02, 22.54], [-6.91, 4.28, 23.08], [-6.19, 8.38, 23.43], [-6.12, 0.14, 23.51], [-4.68, 6.78, 24.04], [-4.63, 1.76, 24.12], [-4.15, 9.72, 6.91], [-4.1, 4.65, 7.0], [-2.66, 11.31, 7.58], [-2.59, 3.08, 7.68], [-1.79, 7.18, 7.91], [-3.88, 1.44, 8.63], [-0.51, 8.82, 8.88], [-0.49, 5.61, 8.94], [-2.03, 10.38, 9.53], [-1.97, 4.01, 9.66], [-2.23, 7.48, 11.71], [-2.18, 1.14, 11.89], [-3.71, 5.89, 12.44], [-3.69, 2.69, 12.57], [-0.33, 10.07, 12.71], [-2.42, 4.33, 13.55], [-1.6, 8.43, 13.69], [-1.53, 0.15, 13.81], [-0.09, 6.88, 14.36], [-0.06, 1.75, 14.54], [-4.29, 9.72, 16.52], [-4.25, 4.6, 16.7], [-2.81, 11.32, 17.25], [-2.74, 3.04, 17.37], [-1.93, 7.14, 17.52], [-4.01, 1.4, 18.35], [-0.66, 8.78, 18.5], [-0.64, 5.58, 18.62], [-2.17, 10.33, 19.17], [-2.11, 3.99, 19.35], [-2.51, 7.49, 21.44], [-2.46, 1.04, 21.55], [-3.98, 5.87, 22.02], [-3.97, 2.62, 22.07], [-0.61, 10.01, 22.58], [-2.72, 4.28, 23.11], [-1.9, 8.35, 23.49], [-1.83, 0.16, 23.57], [-0.41, 6.73, 24.08], [-0.36, 1.82, 24.14], [-12.67, 9.72, 6.91], [-12.62, 4.65, 7.0], [-11.18, 11.31, 7.58], [-11.11, 3.08, 7.68], [-10.3, 7.18, 7.91], [-12.4, 1.44, 8.63], [-9.02, 8.82, 8.88], [-9.0, 5.61, 8.94], [-10.54, 10.38, 9.53], [-10.49, 4.01, 9.66], [-10.75, 7.48, 11.71], [-10.69, 1.14, 11.89], [-12.22, 5.89, 12.44], [-12.2, 2.69, 12.57], [-8.85, 10.07, 12.71], [-10.93, 4.33, 13.55], [-10.12, 8.43, 13.69], [-10.05, 0.15, 13.81], [-8.61, 6.88, 14.36], [-8.58, 1.75, 14.54], [-12.8, 9.72, 16.52], [-12.77, 4.6, 16.7], [-11.33, 11.32, 17.25], [-11.26, 3.04, 17.37], [-10.45, 7.14, 17.52], [-12.53, 1.4, 18.35], [-9.17, 8.78, 18.5], [-9.15, 5.58, 18.62], [-10.68, 10.33, 19.17], [-10.63, 3.99, 19.35], [-11.03, 7.49, 21.44], [-10.98, 1.03, 21.55], [-12.47, 5.85, 22.06], [-12.44, 2.64, 22.1], [-9.13, 10.01, 22.55], [-11.18, 4.28, 23.11], [-10.41, 8.36, 23.47], [-10.33, 0.16, 23.55], [-8.9, 6.75, 24.05], [-8.84, 1.79, 24.11], [-3.78, 6.16, 37.89], [-2.19, 7.15, 35.13], [-2.17, 5.26, 32.39], [-3.81, 6.33, 29.64], [-5.46, 7.33, 26.98], [-2.16, 3.29, 37.89], [-0.57, 4.29, 35.13], [-0.55, 2.4, 32.39], [-2.19, 3.51, 29.68], [-3.57, 4.44, 26.15], [-3.73, 0.43, 37.89], [-2.14, 1.42, 35.13], [-2.22, 11.0, 32.39], [-3.77, 0.58, 29.69], [-5.39, 1.75, 27.03], [-2.2, 9.03, 37.89], [-0.61, 10.02, 35.13], [-0.6, 8.13, 32.39], [-2.23, 9.23, 29.61], [-3.81, 10.2, 26.7], [-0.58, 6.16, 37.89], [-11.77, 7.15, 35.13], [-11.75, 5.26, 32.39], [-0.58, 6.38, 29.67], [-2.27, 7.3, 26.98], [-11.74, 3.29, 37.89], [-10.15, 4.29, 35.13], [-10.13, 2.4, 32.39], [-11.72, 3.48, 29.72], [-0.53, 4.45, 27.01], [-0.54, 0.43, 37.89], [-11.72, 1.42, 35.13], [-11.8, 11.0, 32.39], [-0.56, 0.6, 29.66], [-2.21, 1.6, 27.06], [-11.78, 9.03, 37.89], [-10.19, 10.02, 35.13], [-10.18, 8.13, 32.39], [-11.81, 9.25, 29.61], [-0.64, 10.17, 26.73], [-10.16, 6.16, 37.89], [-8.57, 7.15, 35.13], [-8.56, 5.26, 32.39], [-10.18, 6.38, 29.67], [-11.82, 7.39, 26.84], [-8.55, 3.29, 37.89], [-6.96, 4.29, 35.13], [-6.94, 2.4, 32.39], [-8.53, 3.52, 29.65], [-10.17, 4.55, 26.85], [-10.12, 0.43, 37.89], [-8.53, 1.42, 35.13], [-8.6, 11.0, 32.39], [-10.14, 0.6, 29.69], [-11.78, 1.6, 26.91], [-8.59, 9.03, 37.89], [-7.0, 10.02, 35.13], [-6.99, 8.13, 32.39], [-8.61, 9.26, 29.64], [-10.2, 10.31, 26.79], [-6.97, 6.16, 37.89], [-5.38, 7.15, 35.13], [-5.37, 5.26, 32.39], [-7.01, 6.34, 29.65], [-8.62, 7.49, 26.93], [-5.35, 3.29, 37.89], [-3.76, 4.29, 35.13], [-3.75, 2.4, 32.39], [-5.36, 3.55, 29.59], [-6.94, 4.53, 26.45], [-6.93, 0.43, 37.89], [-5.34, 1.42, 35.13], [-5.41, 11.0, 32.39], [-6.94, 0.6, 29.7], [-8.57, 1.7, 27.01], [-5.4, 9.03, 37.89], [-3.81, 10.02, 35.13], [-3.79, 8.13, 32.39], [-5.42, 9.23, 29.61], [-6.96, 10.33, 26.71]], "relaxed_positions_A": [[-8.41, 9.72, 6.91], [-8.36, 4.65, 7.0], [-6.92, 11.31, 7.58], [-6.85, 3.08, 7.68], [-6.05, 7.18, 7.91], [-8.14, 1.44, 8.63], [-4.77, 8.82, 8.88], [-4.75, 5.61, 8.94], [-6.29, 10.38, 9.53], [-6.23, 4.01, 9.66], [-6.49, 7.48, 11.71], [-6.44, 1.14, 11.89], [-7.96, 5.89, 12.44], [-7.95, 2.69, 12.57], [-4.59, 10.07, 12.71], [-6.67, 4.33, 13.55], [-5.86, 8.43, 13.69], [-5.79, 0.15, 13.81], [-4.35, 6.88, 14.36], [-4.32, 1.75, 14.54], [-8.54, 9.72, 16.52], [-8.51, 4.6, 16.7], [-7.07, 11.32, 17.25], [-7.0, 3.04, 17.37], [-6.19, 7.14, 17.52], [-8.27, 1.4, 18.35], [-4.92, 8.78, 18.5], [-4.9, 5.58, 18.62], [-6.43, 10.33, 19.17], [-6.37, 3.99, 19.35], [-6.74, 7.52, 21.4], [-6.69, 1.08, 21.5], [-8.19, 5.9, 22.0], [-8.17, 2.68, 22.03], [-4.84, 10.06, 22.56], [-6.91, 4.31, 23.07], [-6.15, 8.4, 23.46], [-6.09, 0.2, 23.53], [-4.64, 6.8, 24.06], [-4.59, 1.81, 24.13], [-4.15, 9.72, 6.91], [-4.1, 4.65, 7.0], [-2.66, 11.31, 7.58], [-2.59, 3.08, 7.68], [-1.79, 7.18, 7.91], [-3.88, 1.44, 8.63], [-0.51, 8.82, 8.88], [-0.49, 5.61, 8.94], [-2.03, 10.38, 9.53], [-1.97, 4.01, 9.66], [-2.23, 7.48, 11.71], [-2.18, 1.14, 11.89], [-3.71, 5.89, 12.44], [-3.69, 2.69, 12.57], [-0.33, 10.07, 12.71], [-2.42, 4.33, 13.55], [-1.6, 8.43, 13.69], [-1.53, 0.15, 13.81], [-0.09, 6.88, 14.36], [-0.06, 1.75, 14.54], [-4.29, 9.72, 16.52], [-4.25, 4.6, 16.7], [-2.81, 11.32, 17.25], [-2.74, 3.04, 17.37], [-1.93, 7.14, 17.52], [-4.01, 1.4, 18.35], [-0.66, 8.78, 18.5], [-0.64, 5.58, 18.62], [-2.17, 10.33, 19.17], [-2.11, 3.99, 19.35], [-2.48, 7.51, 21.42], [-2.43, 1.08, 21.53], [-3.94, 5.9, 22.02], [-3.93, 2.67, 22.06], [-0.57, 10.05, 22.56], [-2.68, 4.31, 23.09], [-1.87, 8.4, 23.48], [-1.81, 0.19, 23.54], [-0.35, 6.78, 24.05], [-0.32, 1.84, 24.12], [-12.67, 9.72, 6.91], [-12.62, 4.65, 7.0], [-11.18, 11.31, 7.58], [-11.11, 3.08, 7.68], [-10.3, 7.18, 7.91], [-12.4, 1.44, 8.63], [-9.02, 8.82, 8.88], [-9.0, 5.61, 8.94], [-10.54, 10.38, 9.53], [-10.49, 4.01, 9.66], [-10.75, 7.48, 11.71], [-10.69, 1.14, 11.89], [-12.22, 5.89, 12.44], [-12.2, 2.69, 12.57], [-8.85, 10.07, 12.71], [-10.93, 4.33, 13.55], [-10.12, 8.43, 13.69], [-10.05, 0.15, 13.81], [-8.61, 6.88, 14.36], [-8.58, 1.75, 14.54], [-12.8, 9.72, 16.52], [-12.77, 4.6, 16.7], [-11.33, 11.32, 17.25], [-11.26, 3.04, 17.37], [-10.45, 7.14, 17.52], [-12.53, 1.4, 18.35], [-9.17, 8.78, 18.5], [-9.15, 5.58, 18.62], [-10.68, 10.33, 19.17], [-10.63, 3.99, 19.35], [-10.99, 7.52, 21.42], [-10.95, 1.08, 21.51], [-12.45, 5.9, 22.03], [-12.43, 2.67, 22.07], [-9.09, 10.06, 22.54], [-11.16, 4.31, 23.08], [-10.38, 8.41, 23.46], [-10.32, 0.2, 23.53], [-8.88, 6.79, 24.05], [-8.84, 1.84, 24.1], [-3.82, 6.94, 38.06], [-2.23, 7.93, 35.3], [-2.22, 6.04, 32.56], [-3.8, 6.25, 29.67], [-5.39, 7.41, 26.96], [-2.2, 4.07, 38.06], [-0.61, 5.06, 35.3], [-0.6, 3.17, 32.56], [-2.19, 3.45, 29.72], [-3.68, 4.53, 26.6], [-3.78, 1.2, 38.06], [-2.19, 2.19, 35.3], [-2.26, 11.77, 32.56], [-3.78, 0.5, 29.73], [-5.36, 1.68, 27.06], [-2.25, 9.8, 38.06], [-0.66, 10.79, 35.3], [-0.64, 8.9, 32.56], [-2.24, 9.17, 29.68], [-3.84, 10.28, 26.77], [-0.63, 6.94, 38.06], [-11.81, 7.93, 35.3], [-11.8, 6.04, 32.56], [-0.6, 6.27, 29.71], [-2.18, 7.42, 26.97], [-11.78, 4.07, 38.06], [-10.19, 5.06, 35.3], [-10.18, 3.17, 32.56], [-11.77, 3.43, 29.74], [-0.52, 4.53, 26.81], [-0.59, 1.2, 38.06], [-11.77, 2.19, 35.3], [-11.84, 11.77, 32.56], [-0.59, 0.52, 29.72], [-2.16, 1.66, 27.04], [-11.83, 9.8, 38.06], [-10.24, 10.79, 35.3], [-10.22, 8.9, 32.56], [-11.82, 9.17, 29.68], [-0.65, 10.28, 26.75], [-10.21, 6.94, 38.06], [-8.62, 7.93, 35.3], [-8.61, 6.04, 32.56], [-10.17, 6.25, 29.71], [-11.75, 7.4, 26.96], [-8.59, 4.07, 38.06], [-7.0, 5.06, 35.3], [-6.99, 3.17, 32.56], [-8.57, 3.43, 29.72], [-10.11, 4.53, 26.71], [-10.17, 1.2, 38.06], [-8.57, 2.19, 35.3], [-8.65, 11.77, 32.56], [-10.16, 0.5, 29.74], [-11.7, 1.64, 27.02], [-8.63, 9.8, 38.06], [-7.04, 10.79, 35.3], [-7.03, 8.9, 32.56], [-8.64, 9.17, 29.69], [-10.23, 10.28, 26.73], [-7.02, 6.94, 38.06], [-5.43, 7.93, 35.3], [-5.41, 6.04, 32.56], [-6.99, 6.24, 29.69], [-8.57, 7.43, 26.97], [-5.4, 4.07, 38.06], [-3.81, 5.06, 35.3], [-3.79, 3.17, 32.56], [-5.38, 3.44, 29.71], [-6.9, 4.53, 26.63], [-6.97, 1.2, 38.06], [-5.38, 2.19, 35.3], [-5.46, 11.77, 32.56], [-6.96, 0.49, 29.74], [-8.52, 1.64, 27.04], [-5.44, 9.8, 38.06], [-3.85, 10.79, 35.3], [-3.84, 8.9, 32.56], [-5.44, 9.16, 29.68], [-7.02, 10.28, 26.71]], "largest_force_eV_per_A": 0.023}, "notes_on_the_results": {"known_limit": "Against measurements of liquid metals on crystals with a gap, this method's works of separation did worse than predicting no change. They are those of ideal, clean faces, and can be many times the measured ones, above all on diamond, SiC and nitrides. ", "warnings": ["The calculated cell of In differs in shape from its measured one by over 5%, so the fit and the strains may not be the real crystal's.", "In the joined cell, through much of the slab of In, some distances between neighbours have changed by about 0.5 Å beyond any strain, so it may no longer have the structure that is named."]}, "run_times": ["structure search with the learned potential PET-MAD and D3 (200 atoms): 925 s on 16 vCPUs (AMD EPYC).", "r²SCAN+rVV10 potentials and edges of a bulk crystal in our DFT code (20 atoms): 8 s on 16 vCPUs (AMD EPYC).", "HSE06 band edges of a bulk crystal in our DFT code (20 atoms): 20 s on 16 vCPUs (AMD EPYC).", "r²SCAN+rVV10 relaxation of a slab in our DFT code, 3 runs (80 to 200 atoms): 119 to 699 s each on 16 vCPUs (AMD EPYC, Intel Xeon).", "r²SCAN+rVV10 single point of a slab in our DFT code (200 atoms): 458 s on 60 vCPUs (Intel Xeon).", "r²SCAN+rVV10 single point of a slab in our DFT code, 2 runs (80 to 120 atoms): 133 to 200 s each on 16 vCPUs (AMD EPYC)."]}